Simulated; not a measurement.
{"material": "amorphous SiO₂/largely crystalline HfO₂ with an oxide layer of Th", "family": "dipole layers between amorphous silica and largely crystalline hafnia", "design": {"dopant": "Th", "codopant": null, "share": 50}, "added_cations_1e14_per_cm2": {"Th": 7.26}, "method": "Learned potentials made this structure. NEP89 quenched the two films, and PET-MAD relaxed them, and then, with every mass set to 25 u, melted the middle of the stack at 5000 K, held it at 3200 K for 4.5 ps, cooled it to 1400 K in 9 ps and then to 100 K, and relaxed it. r²SCAN at 500 eV (PAW, Γ point, dipole correction) then relaxed it for up to 12 steps, towards 0.12 eV/Å. Atoms tagged 0 stayed where the potentials put them, and those tagged 2 moved as one body. The undoped stacks' and crystalline oxides' values were calculated beforehand in the DFT code, with the same PAW files. A threshold shift is the vacuum step of a blank, which is the same stack with a layer of HfO₂, less this stack's.", "check_against_measurements": "This method missed its check: for six elements, differences between mean shifts were 0.32 V off, where 0.25 was allowed and predicting no change gives 0.44. That supports a large change's direction, and not its size. The other quantities are unchecked. No measured shift was compared for Th.", "limits": "There is no silicon channel, gate metal or fixed charge, and the layer was put at the interface by hand. The potentials have no explicit long-range electrostatics. PET-MAD's energies favour large dipoles more than r²SCAN's do, so it probably exaggerates differences between layers. The slab's free faces can set its gap. The melt's height is fixed by an assumed volume for each oxide, which the added thickness mostly repeats.", "note": "This is one small glass. Its step scatters from glass to glass by 0.6 to 1.2 V, depending on the layer, so only the mean of many is a prediction. A state's shares are as the DFT code divides it among the atoms, and another division would give other shares.", "zero_of_the_shifts": "The blank only adds HfO₂ to HfO₂, which should shift nothing, yet its vacuum step lies 0.26 ± 0.05 V from that of the stack with no layer, for an unknown cause. So the zero of these shifts is unsure by about that much, and those from the blank were mostly more negative than the measured ones.", "threshold_shift_of_all_cells_V": {"mean": -0.469, "standard_error": 0.066, "cells": 127, "mean_from_the_stack_with_no_layer": -0.197}, "r2SCAN": {"vacuum_step_hafnia_less_silica_eV": -0.861, "slab_gap_eV": 4.47, "highest_filled_state_shares": {"O": 0.95, "Si": 0.0, "Hf": 0.05, "Th": 0.0}, "lowest_empty_state_shares": {"O": 0.55, "Si": 0.07, "Hf": 0.15, "Th": 0.23}, "threshold_shift_V": -0.929, "largest_force_left_eV_per_angstrom": 0.076, "dopants": {"Th": {"effective_coordination_number": 5.4, "oxygen_bond_angstrom": 2.321, "share_of_its_oxygens_on_Si": 0.57, "share_of_its_oxygens_on_Hf": 0.39}}, "Si_O_Si_bridges": 39, "oxygens_on_one_Si": 18, "O_O_bonds": 0}, "structure_from_the_learned_potentials": {"cell_angstrom": [10.5, 10.5, 30.0], "elements": "O O Si O Si O Si O O O O Si O Si O O Si O O O O O O Si O O O O Si O O O Si Si Si O O Si O O Si O Si O O Si Si O O Si O Si Si O Si Si O O O O O O O O O O O Si O O Si Si Hf O O Hf O Hf Hf O O O O O O Hf O Hf O O O O O Hf Hf O Hf Hf O O Hf Hf O O Hf Hf Hf O O Hf O Hf O O O O O O Hf Hf O O O Hf O Hf O O O O O O O O O O O O Hf O O O Hf Hf O O O Th O O Th O O Th Th O Th Th O O Th O O O O O Th O", "tags": "111000110001001010101111110011110111101001001100010100001011100110110101222222112212222211212222122111211211212111222212121211211121111121121121111111111111111111111111", "positions_angstrom": [[8.22, 3.626, 10.383], [3.058, 5.578, 10.079], [1.439, 5.867, 10.548], [10.055, 2.446, 9.087], [4.059, 4.326, 6.137], [10.076, 6.903, 7.928], [1.316, 2.072, 12.08], [8.295, 1.483, 12.739], [9.13, 8.247, 6.05], [6.52, 6.773, 7.891], [8.006, 0.011, 5.982], [5.266, 0.922, 11.661], [5.602, 4.932, 6.071], [1.937, 6.441, 5.829], [1.21, 7.326, 9.869], [5.473, 0.71, 6.719], [8.58, 8.982, 13.918], [7.048, 4.171, 8.123], [6.701, 7.456, 12.319], [9.766, 10.467, 7.835], [8.995, 0.47, 10.336], [5.435, 8.002, 9.843], [4.444, 1.037, 10.279], [3.058, 1.552, 9.633], [5.222, 4.009, 9.778], [9.139, 6.287, 11.964], [3.003, 5.303, 5.291], [2.064, 6.485, 7.454], [8.148, 0.216, 11.664], [1.977, 2.686, 15.397], [2.798, 3.137, 9.699], [4.436, 0.346, 12.933], [3.913, 1.186, 6.563], [7.798, 6.842, 11.304], [6.854, 4.31, 9.735], [6.576, 10.488, 11.376], [8.742, 9.385, 12.367], [9.46, 9.825, 6.345], [6.826, 5.67, 10.601], [7.665, 1.368, 8.176], [1.809, 9.397, 6.086], [8.056, 7.788, 9.959], [6.841, 5.403, 7.068], [6.835, 9.361, 8.095], [1.019, 7.892, 14.29], [9.871, 3.54, 10.265], [6.793, 7.977, 8.95], [0.389, 10.054, 5.561], [3.007, 0.001, 5.854], [2.675, 3.725, 14.331], [3.948, 2.685, 5.844], [3.726, 4.344, 9.215], [1.074, 7.456, 8.289], [0.328, 6.162, 5.524], [9.141, 1.09, 8.851], [9.542, 6.713, 6.402], [2.779, 6.492, 19.059], [3.537, 4.511, 7.617], [2.332, 3.128, 12.82], [1.5, 5.985, 12.12], [0.311, 4.833, 9.943], [3.166, 1.264, 8.009], [1.465, 8.93, 7.649], [0.004, 2.958, 11.649], [0.874, 0.982, 13.183], [2.218, 7.992, 5.324], [2.298, 7.958, 16.82], [7.059, 2.533, 13.182], [8.254, 5.712, 6.288], [1.926, 1.163, 10.805], [6.946, 0.243, 7.225], [9.809, 4.813, 16.758], [9.822, 8.817, 24.272], [2.818, 2.32, 22.703], [8.067, 4.724, 24.699], [8.071, 0.91, 23.184], [9.816, 2.322, 22.7], [4.569, 0.91, 23.187], [6.241, 7.847, 20.566], [8.436, 3.442, 20.157], [2.819, 7.567, 22.687], [1.07, 9.962, 24.704], [1.11, 1.003, 21.118], [8.073, 9.966, 24.705], [9.82, 5.04, 22.884], [6.321, 8.818, 24.276], [6.319, 10.294, 22.894], [1.072, 6.155, 23.167], [7.978, 6.392, 21.056], [5.41, 8.505, 16.432], [4.567, 9.965, 24.709], [9.739, 0.822, 18.982], [9.825, 7.568, 22.684], [2.821, 3.573, 24.285], [6.32, 3.576, 24.28], [8.068, 2.28, 24.656], [8.155, 10.435, 18.379], [9.818, 3.574, 24.282], [9.822, 10.294, 22.888], [9.693, 9.858, 14.689], [7.135, 7.688, 16.004], [4.557, 5.31, 19.202], [4.572, 2.278, 24.66], [6.564, 0.963, 18.882], [9.857, 1.991, 20.568], [1.07, 0.909, 23.182], [2.672, 2.151, 20.464], [1.095, 6.34, 21.09], [1.07, 7.519, 24.642], [9.798, 7.719, 20.56], [1.07, 4.718, 24.7], [1.22, 5.065, 19.452], [0.817, 3.428, 20.459], [4.57, 1.514, 20.98], [6.32, 5.041, 22.879], [8.073, 7.525, 24.638], [6.315, 2.32, 22.7], [2.822, 5.038, 22.886], [2.757, 7.85, 20.555], [8.071, 6.158, 23.165], [8.307, 0.956, 16.591], [4.572, 4.722, 24.701], [8.07, 8.823, 20.006], [2.82, 8.816, 24.275], [4.633, 6.353, 21.029], [7.916, 5.17, 19.375], [1.066, 2.275, 24.657], [6.161, 6.047, 15.479], [4.466, 5.023, 17.204], [6.329, 6.578, 18.963], [6.322, 7.571, 22.686], [8.246, 4.804, 17.339], [3.135, 8.705, 11.462], [0.974, 8.674, 20.054], [3.065, 10.3, 15.347], [6.061, 3.967, 19.514], [4.574, 7.524, 24.638], [4.601, 1.795, 16.437], [6.442, 2.148, 20.444], [2.82, 10.292, 22.891], [9.803, 6.196, 19.227], [3.113, 4.025, 19.739], [4.571, 6.157, 23.165], [2.626, 1.323, 16.716], [8.748, 7.472, 14.483], [6.504, 1.818, 14.544], [0.753, 0.431, 16.512], [5.28, 0.026, 15.203], [2.6, 1.414, 18.651], [4.272, 3.991, 14.498], [2.305, 9.495, 13.225], [7.409, 3.968, 13.75], [2.047, 5.196, 14.656], [10.426, 5.893, 13.776], [0.31, 8.561, 16.418], [3.985, 7.889, 13.842], [6.028, 3.824, 15.84], [4.604, 7.158, 11.635], [8.054, 1.073, 21.13], [10.229, 6.299, 16.239], [9.871, 1.577, 15.248], [4.521, 8.809, 20.3], [8.451, 8.639, 17.244], [0.416, 4.246, 17.781], [7.113, 9.244, 14.574], [5.926, 2.386, 12.016], [3.698, 6.725, 15.741], [9.8, 3.935, 15.367]]}, "structure_after_r2SCAN": {"cell_angstrom": [10.5, 10.5, 30.0], "elements": "O O Si O Si O Si O O O O Si O Si O O Si O O O O O O Si O O O O Si O O O Si Si Si O O Si O O Si O Si O O Si Si O O Si O Si Si O Si Si O O O O O O O O O O O Si O O Si Si Hf O O Hf O Hf Hf O O O O O O Hf O Hf O O O O O Hf Hf O Hf Hf O O Hf Hf O O Hf Hf Hf O O Hf O Hf O O O O O O Hf Hf O O O Hf O Hf O O O O O O O O O O O O Hf O O O Hf Hf O O O Th O O Th O O Th Th O Th Th O O Th O O O O O Th O", "tags": "111000110001001010101111110011110111101001001100010100001011100110110101222222112212222211212222122111211211212111222212121211211121111121121121111111111111111111111111", "positions_angstrom": [[8.209, 3.59, 10.384], [3.062, 5.543, 10.048], [1.453, 5.83, 10.529], [10.055, 2.446, 9.087], [4.059, 4.326, 6.137], [10.076, 6.903, 7.928], [1.254, 1.939, 12.055], [8.29, 1.357, 12.727], [9.13, 8.247, 6.05], [6.52, 6.773, 7.891], [8.006, 0.011, 5.982], [5.254, 0.766, 11.642], [5.602, 4.932, 6.071], [1.937, 6.441, 5.829], [1.198, 7.292, 9.866], [5.473, 0.71, 6.719], [8.596, 8.773, 13.809], [7.048, 4.171, 8.123], [6.779, 7.392, 12.294], [9.766, 10.467, 7.835], [9.004, 0.435, 10.317], [5.446, 8.007, 9.843], [4.402, 0.919, 10.279], [3.04, 1.499, 9.636], [5.222, 3.952, 9.771], [9.175, 6.147, 11.847], [3.003, 5.303, 5.291], [2.064, 6.485, 7.454], [8.158, 0.114, 11.628], [1.972, 2.451, 15.359], [2.816, 3.088, 9.718], [4.452, 0.14, 12.904], [3.913, 1.186, 6.563], [7.839, 6.772, 11.246], [6.846, 4.265, 9.73], [6.59, 10.37, 11.327], [8.801, 9.279, 12.29], [9.46, 9.825, 6.345], [6.813, 5.642, 10.559], [7.665, 1.368, 8.176], [1.809, 9.397, 6.086], [8.076, 7.75, 9.925], [6.841, 5.403, 7.068], [6.835, 9.361, 8.095], [1.044, 7.638, 14.356], [9.863, 3.518, 10.277], [6.793, 7.977, 8.95], [0.389, 10.054, 5.561], [3.007, 0.001, 5.854], [2.66, 3.508, 14.318], [3.948, 2.685, 5.844], [3.728, 4.296, 9.214], [1.074, 7.456, 8.289], [0.328, 6.162, 5.524], [9.141, 1.09, 8.851], [9.542, 6.713, 6.402], [2.619, 5.974, 18.953], [3.537, 4.511, 7.617], [2.299, 2.959, 12.797], [1.534, 5.914, 12.103], [0.333, 4.784, 9.937], [3.166, 1.264, 8.009], [1.465, 8.93, 7.649], [-0.028, 2.902, 11.664], [0.806, 0.816, 13.127], [2.218, 7.992, 5.324], [2.306, 7.69, 16.868], [7.03, 2.39, 13.16], [8.254, 5.712, 6.288], [1.859, 1.101, 10.744], [6.946, 0.243, 7.225], [9.728, 4.484, 16.63], [9.65, 8.31, 24.152], [2.647, 1.813, 22.583], [7.896, 4.217, 24.579], [7.899, 0.402, 23.064], [9.645, 1.815, 22.58], [4.398, 0.402, 23.067], [6.078, 7.337, 20.449], [8.249, 2.918, 20.041], [2.647, 7.06, 22.567], [0.898, 9.454, 24.584], [0.942, 0.49, 21.002], [7.902, 9.459, 24.585], [9.649, 4.533, 22.764], [6.149, 8.311, 24.156], [6.147, 9.787, 22.775], [0.9, 5.648, 23.047], [7.816, 5.867, 20.943], [5.475, 8.273, 16.351], [4.395, 9.458, 24.59], [9.61, 0.288, 18.876], [9.654, 7.061, 22.564], [2.649, 3.066, 24.165], [6.148, 3.069, 24.16], [7.896, 1.773, 24.536], [7.994, 9.986, 18.265], [9.647, 3.067, 24.162], [9.65, 9.787, 22.768], [9.719, 9.572, 14.648], [7.16, 7.404, 15.818], [4.395, 4.802, 19.106], [4.4, 1.771, 24.54], [6.364, 0.451, 18.769], [9.69, 1.476, 20.459], [0.898, 0.402, 23.062], [2.515, 1.644, 20.36], [0.93, 5.847, 20.975], [0.898, 7.012, 24.523], [9.621, 7.203, 20.434], [0.899, 4.211, 24.58], [1.077, 4.562, 19.351], [0.641, 2.904, 20.3], [4.41, 1.002, 20.883], [6.148, 4.534, 22.759], [7.901, 7.018, 24.518], [6.144, 1.813, 22.58], [2.65, 4.531, 22.766], [2.58, 7.341, 20.414], [7.899, 5.651, 23.045], [8.164, 0.573, 16.521], [4.4, 4.215, 24.581], [7.897, 8.298, 19.896], [2.648, 8.309, 24.155], [4.463, 5.835, 20.92], [7.76, 4.657, 19.265], [0.894, 1.768, 24.537], [6.094, 5.798, 15.465], [4.329, 4.691, 17.1], [6.178, 6.051, 18.878], [6.15, 7.064, 22.566], [8.174, 4.314, 17.22], [3.086, 8.557, 11.451], [0.786, 8.13, 19.833], [3.078, 10.052, 15.292], [5.903, 3.436, 19.304], [4.402, 7.018, 24.518], [4.579, 1.555, 16.387], [6.268, 1.64, 20.313], [2.648, 9.786, 22.771], [9.636, 5.66, 19.136], [2.958, 3.513, 19.64], [4.399, 5.65, 23.045], [2.604, 1.038, 16.626], [8.737, 7.241, 14.319], [6.506, 1.621, 14.505], [0.723, 0.169, 16.421], [5.326, -0.208, 15.182], [2.541, 0.917, 18.558], [4.25, 3.76, 14.452], [2.258, 9.292, 13.231], [7.33, 3.827, 13.732], [2.032, 4.977, 14.65], [10.442, 5.682, 13.719], [0.311, 8.295, 16.479], [3.998, 7.713, 13.801], [5.974, 3.548, 15.856], [4.644, 7.092, 11.617], [7.877, 0.557, 21.004], [10.066, 6.016, 16.197], [9.785, 1.289, 15.196], [4.348, 8.277, 20.16], [8.429, 8.249, 17.151], [0.343, 3.852, 17.614], [7.138, 9.056, 14.465], [5.895, 2.237, 12.0], [3.697, 6.495, 15.71], [9.782, 3.667, 15.201]]}, "run_times": ["melt and quench of 2 cells with the learned potential PET-MAD, 64 runs (168 atoms): 2,776 to 5,001 s each on 4 vCPUs (AMD EPYC, Intel Xeon).", "r²SCAN relaxation, 127 runs (168 atoms): 162 to 802 s each on 16 vCPUs (AMD EPYC, Intel Xeon).", "HSE06 single point, 4 runs (168 atoms): 509 to 933 s each on 16 vCPUs (AMD EPYC, Intel Xeon)."]}